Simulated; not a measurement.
{"formula": "K2NaUTe4", "space_group": "P2/m", "property": "altermagnetism and spin splitting", "method": {"name": "r²SCAN+rVV10", "program": "dft", "known_error": "Its classing of a given order agreed with a second analysis for all 137 antiferromagnets in our tests, so it is as sure as the calculated order and structure."}, "notes": ["The values leave out spin–orbit coupling.", "The remaining notes are on the crystal's structure and ground state.", "A partly filled 5f shell has several states in r²SCAN, and a calculation can end in one that is up to 0.1 eV per atom above the lowest, with another gap and another ranking of the magnetic orders.", "The moments on uranium are the spins alone, without the orbital moment, which opposes the spin and is usually as large or larger. The real moments on uranium, and their order, may be quite different, or they may vanish.", "r²SCAN+rVV10 can choose the wrong magnetic order, or give one to a crystal that really has none."], "caution": "The crystal's structure or ground state is in some doubt; see the notes after the results.", "values": {"is_altermagnet": false, "largest_spin_moment_within_a_sphere_μB": 1.72}, "structure": {"cell": {"a": 7.835, "b": 4.571, "c": 8.368, "beta": 107.71}, "sites": [["K", "1a", 0, 0, 0], ["K", "1e", 0.5, 0.5, 0], ["Na", "1f", 0, 0.5, 0.5], ["U", "1g", 0.5, 0, 0.5], ["Te", "2m", 0.2615, 0, 0.7098], ["Te", "2n", 0.2791, 0.5, 0.2932]], "relaxed_in": "r²SCAN+rVV10", "starting_structure": "a calculated one from the Alexandria database"}, "ground_state": {"method": "r²SCAN+rVV10", "program": "dft", "energy_above_hull_meV_per_atom": 54, "magnetic_order": "antiferromagnetic"}, "notes_on_the_results": {"notes": ["In the calculated order, spins are opposed in all of the U–U pairs at 4.57 Å. The real crystal's pattern can be another.", "It isn't an altermagnet, since a translation takes one spin's atoms to the other's, which makes the two spins' bands the same at every k-point. None of the orders that were searched is one.", "The remaining notes are on the crystal's structure and ground state.", "In r²SCAN+rVV10, a gap as narrow as this crystal's is often half the real one, or less."]}}